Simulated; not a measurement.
{"formula": "Mg2In", "space_group": "P-62m", "property": "surface energy and work function", "of": {"face": "(0 0 0 1)", "terminations": ["Mg3In, with Mg3In2 at 1.70 Å beneath it as cut", "Mg3In2, with Mg3In at 1.70 Å beneath it as cut"]}, "method": {"name": "r²SCAN on a slab", "program": "dft", "known_error": "In our r²SCAN tests, work functions were 0.2 eV too low on average and up to 0.7 (37 faces of 16 crystals), and five elements' mean surface energies within 21% of measurement; compounds' are untested."}, "notes": ["The surface stress is rough: in our test on one face of a metal, it went from 0.8 to 1.9 N/m with the mesh and the thickness.", "The cut breaks 25.1 Mg–Mg (3.28 to 3.41 Å), 15.1 Mg–In (2.97 to 3.14 Å) and 5.0 In–In (3.41 Å) bonds per nm², for the two new faces together.", "The slab's two sides differ, so its energy and stress are their means, and any pair of numbers is in the order of the terminations.", "The slab is bare and stoichiometric. A learned potential (PET-OMat) chose its cut and starting positions, from which r²SCAN relaxed it, with its middle held. A reconstruction may have been missed, and no other thickness was tried."], "structure": {"cell": {"a": 8.31, "c": 3.406}, "sites": [["Mg", "3f", 0.3693, 0, 0], ["Mg", "3g", 0.7076, 0, 0.5], ["In", "1a", 0, 0, 0], ["In", "2d", "1/3", "2/3", 0.5]], "relaxed_in": "r²SCAN", "starting_structure": "a calculated one from the Materials Project", "slab": {"atoms": 36, "thickness_A": 13.6, "surface_cell": {"a": 8.31, "b": 8.31, "gamma": 120.0}}}, "values": {"mean_surface_energy_J_per_m2": 0.65, "work_function_eV": [3.38, 3.57], "mean_tensile_surface_stress_averaged_over_directions_N_per_m": 0.1, "outer_atoms_move_out_from_slab_middle_A": [{"Mg": -0.23, "In": 0.06}, {"Mg": -0.1, "In": -0.15}]}, "ground_state": {"method": "r²SCAN", "program": "dft", "energy_above_hull_meV_per_atom": 0, "magnetic_order": "none"}, "run_times": {"this_property": ["The learned potential PET-OMat, first guess at the structure, which DFT may not use (9 atoms): 9 s on 4 vCPUs (AMD EPYC).", "The learned potential PET-OMat, screening and relaxations of candidate slabs, 4 runs (at most 112 atoms): from 21 s (1 face) to 98 s (9 faces) on 16 vCPUs, summing to 3.4 min.", "r²SCAN relaxation in a fixed cell, 4 runs (cell with vacuum, 4 steps): from 23 s (18 atoms, 55 k-points) to 33 s (36 atoms, 25 k-points) on 16 vCPUs (AMD EPYC), summing to 1.8 min.", "r²SCAN single point, 4 runs (cell with vacuum): from 27 s (18 atoms, 112 k-points) to 42 s (36 atoms, 49 k-points) on 16 vCPUs (AMD EPYC), summing to 2.3 min.", "r²SCAN single point, 3 runs (9 atoms): from 27 s (980 k-points) to 95 s (1,120 k-points) on 4 vCPUs (AMD EPYC), summing to 3.0 min.", "Together these used 2.2 vCPU-hours.", "These runs were for 4 cuts of its faces together."]}}